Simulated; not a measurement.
{"formula": "Sr5Ag2F12", "space_group": "C2/m", "property": "lattice thermal conductivity", "of": {"temperature_K": 300}, "method": {"name": "harmonic phonons by finite displacements in r²SCAN", "program": "Our DFT code for the forces and phonopy 4.13 for the interpolation, with our own scripts for the force constants and sums", "known_error": "In our tests of r²SCAN, 11 of 136 crystals with a measured structure had an imaginary mode, and in 7 crystals whose lowest mode was at 20i to 73i cm⁻¹, VASP's lay within 9 cm⁻¹ of it."}, "notes": ["Wavevectors q are in the reciprocal axes of the conventional cell.", "The remaining notes are on the crystal's structure and ground state.", "r²SCAN puts Cu's and Ag's filled d levels too high, so such a compound's gap is typically 1 to 2 eV too narrow, and can close."], "caution": "Some of these results are doubtful; see the notes after them.", "values": {"conductivity_W_per_m_K": null}, "structure": {"cell": {"a": 13.628, "b": 6.049, "c": 8.15, "beta": 107.98}, "sites": [["Ag", "4g", 0, 0.2253, 0], ["Sr", "2c", 0, 0, 0.5], ["Sr", "4i", 0.309, 0, 0.652], ["Sr", "4i", 0.3213, 0, 0.159], ["F", "4i", 0.0568, 0, 0.8018], ["F", "4i", 0.4943, 0, 0.7629], ["F", "8j", 0.1566, 0.2507, 0.5638], ["F", "8j", 0.183, 0.2694, 0.1023]], "relaxed_in": "r²SCAN", "starting_structure": "a calculated one from the Alexandria database"}, "ground_state": {"method": "r²SCAN", "program": "our DFT code", "energy_above_hull_meV_per_atom": 105, "magnetic_order": "none"}, "notes_on_the_results": {"notes": ["No conductivity was calculated, since the Boltzmann equation needs every phonon to be real.", "There are imaginary modes at 4 of the 6 wavevectors that were calculated. The lowest calculated mode is 64i cm⁻¹ at q = (1, 0, 1/2). It has 71% of its kinetic energy on F and 28% on Sr, and moves the atoms mostly along b. F moves furthest. So the crystal would distort at 0 K, unless zero-point motion prevents it. Heat can make such a structure stable, which harmonic phonons can't show."]}, "run_times": {"this_property": ["Our DFT code, r²SCAN single point, 151 runs: from 8 s (19 atoms, 64 k-points) to 94 s (38 atoms, 32 k-points) on 16 vCPUs, summing to 98 min.", "Our DFT code, r²SCAN DFPT permittivity and Born charges with their ground state (19 atoms, 36 k-points, further k-points of its own for the field's response): 46 s on 16 vCPUs (Intel Xeon).", "phonopy, phonon spectrum and thermal properties from given force constants (19 atoms): 8 s on 4 vCPUs (AMD EPYC).", "phonopy, phonon density of states from given force constants (19 atoms): 5 s on 4 vCPUs (AMD EPYC).", "Together these used 26 vCPU-hours."]}}